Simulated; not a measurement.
{"formula": "PtZn5", "space_group": "P-62m", "property": "plasma frequency and Fermi velocity", "method": {"name": "r²SCAN", "program": "The DFT code and BoltzTraP2 26.3.1", "known_error": "In our tests on 28 metals, its plasma frequencies missed the measured ones by 13% in the median and were mostly too high, most of all in the magnets Fe and FeSn, at 1.7 and 2.6 times the measured."}, "notes": ["BoltzTraP2 interpolated the bands from 192 irreducible k-points. The sums over the Fermi surface are at 300 K, without spin–orbit coupling. The plasma frequency is Drude's, unscreened. All electrons are taken to have one mean free path λ, which isn't calculated. Correlations that make electrons heavier are left out."], "values": {"plasma_frequency_eV": 7.61, "rms_fermi_velocity_1e5_m_per_s": 11.3, "resistivity_times_mean_free_path_1e-16_ohm_m2": 9.79, "lowest_plasma_frequency_eV": 7.15, "highest_plasma_frequency_eV": 8.46, "resistivity_times_mean_free_path_along_best_axis_1e-16_ohm_m2": 8.17, "resistivity_times_mean_free_path_along_worst_axis_1e-16_ohm_m2": 10.9}, "structure": {"cell": {"a": 4.751, "c": 4.29}, "sites": [["Pt", "1a", 0, 0, 0], ["Zn", "2c", "1/3", "2/3", 0], ["Zn", "3g", 0.3346, 0, 0.5]], "relaxed_in": "r²SCAN", "starting_structure": "a calculated one from the Alexandria database"}, "ground_state": {"method": "r²SCAN", "program": "dft", "energy_above_hull_meV_per_atom": 31, "magnetic_order": "none"}, "notes_on_the_results": {"notes": ["The plasma frequency is 7.15 eV in the ab plane and 8.46 along c, with a root mean square of 7.61. On their own k-mesh, these sums have 0.24 states per eV and atom at the Fermi level.", "The resistivity times λ is 10.9 × 10⁻¹⁶ Ω m² in the ab plane and 8.17 along c, with a harmonic mean of 9.79."]}, "run_times": {"this_property": ["r²SCAN single point with band energies, 3 runs (6 atoms, 576 k-points): from 17 s (bands at 84 k-points) to 27 s (bands at 320 k-points) on 4 vCPUs (AMD EPYC), summing to 62 s.", "BoltzTraP2, band interpolation and Boltzmann transport, 2 runs (6 atoms, 4 bands): 9 s (192 irreducible k-points) and 10 s (84 irreducible k-points) on 4 vCPUs (AMD EPYC).", "Together these used 5.4 vCPU-minutes."]}}